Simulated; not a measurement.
{"material": "In₀.₁₈₇₅Ga₀.₈₁₂₅N/Al₀.₇₅Ga₀.₂₅N on GaN(0001)", "family": "junctions of wurtzite nitrides and oxides", "design": {"substrate": "GaN", "face": "0001", "first": "In0.1875Ga0.8125N", "second": "Al0.75Ga0.25N"}, "junction": "In₀.₁₈₇₅Ga₀.₈₁₂₅N/Al₀.₇₅Ga₀.₂₅N on GaN(0001)", "substrate": "GaN", "face": "0001", "method": "VASP 6.6.1, with our DFT code for larger cells. Each layer is strained to the substrate's lattice and relaxed in r²SCAN+rVV10. Its band edges are HSE06's, plus the shift that spin–orbit coupling gives the valence edge in r²SCAN. In the first layer, the runs without and with the coupling were repeated with a tighter solver, and the shift is from those. A superlattice of the two, relaxed in r²SCAN, lines them up. An alloy's conduction edge is the centre of its lowest unfolded valley. For the first layer, our DFT code then relaxed the small cell and several random ones of 256 atoms in r²SCAN+rVV10, under the same strain, and calculated their levels in HSE06. The random cells' mean edges take the place of the small cell's. They are lined up with that cell by the mean potential at their atoms. The two programs' energies are matched at the small cell's highest filled and lowest empty levels, and our DFT code's unfolded weights are scaled to match VASP's in the small cell. The superlattice, the spin–orbit shift and the structures that are shown are the small cell's.", "check_against_measurements": {"summary": "Against ten measured wurtzite junctions, all with GaN or ZnO as one side, changes in the barrier for holes were worse than predicting none. That comes from ScAlN on GaN, which missed a second-hand value (Jin et al., 2020, as quoted by Lonergan et al., 2026) by 0.79 eV. Our DFT code gives the same barrier within 0.01, and the cause is unchecked. Scandium was left out of these rules after that was seen. The other nine missed by 0.07 on average, where their measured barriers average only 0.11 and none is over 0.25, so they miss the bar too. Of four barriers for electrons, two came out at about half the measured value, and one at over twice it. Larger barriers are unchecked, and the gaps weren't scored.", "properties": {"barrier for electrons": {"bar": "missed, with only four measured junctions against the six needed, which were 0.18 eV off on barriers that average 0.33", "least_change_taken_as_resolved": "0.35 eV"}, "barrier for holes": {"bar": "missed, with an error in a change of 0.25 eV, or 0.09 without one junction with scandium, where predicting no change has 0.17 and the bar is half of that", "least_change_taken_as_resolved": "0.35 eV"}}, "failed": {"barrier for holes, counting one junction with scandium, which was then left out of the family": "an error in a change of 0.25 eV, against a bar of 0.09 and 0.17 for predicting no change"}}, "limits": "The atoms are at rest and the interfaces abrupt. Each layer is taken as coherent and uniform, whether or not it could be grown so. This method's gaps are mostly too small, by up to about 0.3 eV in cubic III–V compounds, 0.5 in cubic II–VI ones and 0.9 in ZnO, so it can close a narrow gap that is really open. On this polar face the layers' polarisation gives them fields. The barriers are the steps at the interfaces, without those. In the first layer, the small cell lines indium up in a chain, which tends to lift and split its top valence levels. That is why the edges are from larger cells. The splitting and the structures that are shown, the superlattice's too, have the chain, and aren't the random alloy's. The random cells' standard errors are only from the scatter between them, and their edges aren't known to have converged with their size. The alloy of the second layer has only its small cell. An alloy's small cell can split its top valence bands without any strain, which lifts its valence edge. The small cell also mixes the valleys, so the conduction edge can lie 0.3 eV or more above the cell's lowest level, and is then uncertain by about 0.1. The line-up is the mean over two cuts of the alloy's cell, of which the first is shown. The check against measurements was made without the larger cells or the tighter solver, so it doesn't test those steps.", "definition": "A barrier is the step in energy that a carrier meets in passing from the first layer into the second, as the mean of the superlattice's two interfaces. For electrons it is the second layer's conduction edge less the first's, and for holes the first layer's valence edge less the second's.", "barriers_eV": {"HSE06": {"electrons": 1.427, "holes": 0.602}, "HSE06 with spin–orbit coupling": {"electrons": 1.427, "holes": 0.6}}, "alignment_as_calculated": "of type I, with both carriers in the first layer", "fields_along_0001_in_the_superlattices_layers_MV_per_cm": [-5.5, 6.7], "first_layer": {"material": "In0.1875Ga0.8125N", "cell": "one special quasirandom structure of 32 atoms, and 6 random cells of 256 for its edges", "unstrained_a_by_Vegards_law_A": 3.25, "mean_strain_in_plane_percent": -2.09, "strain_along_growth_axis_percent": 1.33, "mean_tensile_stress_in_plane_GPa": -8.6, "mean_bond_lengths_A": {"Ga–N": 1.942, "In–N": 2.092}, "band_gap_eV": {"HSE06": 2.515, "HSE06 with spin–orbit coupling": 2.517}, "standard_errors_of_the_random_cells_mean_eV": {"valence_edge": 0.007, "conduction_edge": 0.005, "gap": 0.012}, "small_cells_HSE06_valleys_above_its_own_conduction_edge_eV": {"Γ": [0.0], "U": [2.42, 2.39, 2.42], "K": [3.28], "M": [3.66, 3.71, 3.66]}, "small_cells_r2SCAN_splitting_of_top_two_valence_bands_by_strain_and_its_low_symmetry_eV": 0.085, "small_cells_own_highest_level_above_the_valence_edge_eV": 0.098, "structure_before_relaxing": {"cell_A": [[6.364, 0.0, 0.0], [-3.182, 5.511, 0.0], [0.0, 0.0, 10.697]], "symbols": ["In", "N", "Ga", "N", "Ga", "N", "Ga", "N", "Ga", "N", "Ga", "N", "Ga", "N", "Ga", "N", "In", "N", "Ga", "N", "Ga", "N", "Ga", "N", "Ga", "N", "In", "N", "Ga", "N", "Ga", "N"], "positions_A": [[0.0, 1.837, 1.337], [0.0, 1.837, 3.343], [1.591, 0.919, 4.011], [1.591, 0.919, 0.669], [0.0, 1.837, 6.686], [0.0, 1.837, 8.691], [1.591, 0.919, 9.36], [1.591, 0.919, 6.017], [-1.591, 4.593, 1.337], [-1.591, 4.593, 3.343], [0.0, 3.674, 4.011], [0.0, 3.674, 0.669], [-1.591, 4.593, 6.686], [-1.591, 4.593, 8.691], [0.0, 3.674, 9.36], [0.0, 3.674, 6.017], [3.182, 1.837, 1.337], [3.182, 1.837, 3.343], [4.773, 0.919, 4.011], [4.773, 0.919, 0.669], [3.182, 1.837, 6.686], [3.182, 1.837, 8.691], [4.773, 0.919, 9.36], [4.773, 0.919, 6.017], [1.591, 4.593, 1.337], [1.591, 4.593, 3.343], [3.182, 3.674, 4.011], [3.182, 3.674, 0.669], [1.591, 4.593, 6.686], [1.591, 4.593, 8.691], [3.182, 3.674, 9.36], [3.182, 3.674, 6.017]]}, "structure_after_relaxing": {"cell_A": [[6.364, 0.0, 0.0], [-3.182, 5.511, 0.0], [0.0, 0.0, 10.703]], "symbols": ["In", "N", "Ga", "N", "Ga", "N", "Ga", "N", "Ga", "N", "Ga", "N", "Ga", "N", "Ga", "N", "In", "N", "Ga", "N", "Ga", "N", "Ga", "N", "Ga", "N", "In", "N", "Ga", "N", "Ga", "N"], "positions_A": [[0.0, 1.831, 1.398], [0.0, 1.836, 3.53], [1.601, 0.894, 4.103], [1.576, 0.82, 0.508], [0.0, 1.843, 6.684], [0.0, 1.848, 8.648], [1.583, 0.909, 9.303], [1.594, 0.901, 6.061], [-1.578, 4.608, 1.277], [-1.497, 4.659, 3.253], [-0.0, 3.713, 4.037], [0.0, 3.76, 0.583], [-1.575, 4.587, 6.746], [-1.583, 4.582, 8.679], [-0.0, 3.677, 9.344], [-0.0, 3.688, 6.012], [3.182, 1.819, 1.348], [3.182, 1.734, 3.46], [4.763, 0.894, 4.103], [4.788, 0.82, 0.508], [3.182, 1.821, 6.741], [3.182, 1.839, 8.692], [4.781, 0.909, 9.303], [4.77, 0.901, 6.061], [1.578, 4.608, 1.277], [1.497, 4.659, 3.253], [3.182, 3.716, 4.077], [3.182, 3.776, 0.601], [1.575, 4.587, 6.746], [1.583, 4.582, 8.679], [3.182, 3.687, 9.339], [3.182, 3.674, 6.189]]}}, "second_layer": {"material": "Al0.75Ga0.25N", "cell": "one special quasirandom structure of 32 atoms", "unstrained_a_by_Vegards_law_A": 3.122, "mean_strain_in_plane_percent": 1.92, "strain_along_growth_axis_percent": -0.91, "mean_tensile_stress_in_plane_GPa": 8.8, "mean_bond_lengths_A": {"Al–N": 1.91, "Ga–N": 1.961}, "band_gap_eV": {"HSE06": 4.545, "HSE06 with spin–orbit coupling": 4.544}, "HSE06_valleys_above_conduction_edge_eV": {"Γ": [0.0], "U": [1.35, 1.35, 1.35], "K": [1.8], "M": [1.9, 1.92, 1.9]}, "r2SCAN_splitting_of_top_two_valence_bands_by_strain_and_the_cells_low_symmetry_eV": 0.31, "structure_before_relaxing": {"cell_A": [[6.364, 0.0, 0.0], [-3.182, 5.511, 0.0], [0.0, 0.0, 9.932]], "symbols": ["Al", "N", "Al", "N", "Al", "N", "Ga", "N", "Al", "N", "Ga", "N", "Al", "N", "Al", "N", "Al", "N", "Al", "N", "Al", "N", "Ga", "N", "Al", "N", "Al", "N", "Ga", "N", "Al", "N"], "positions_A": [[0.0, 1.837, 1.241], [0.0, 1.837, 3.104], [1.591, 0.919, 3.724], [1.591, 0.919, 0.621], [0.0, 1.837, 6.207], [0.0, 1.837, 8.07], [1.591, 0.919, 8.69], [1.591, 0.919, 5.587], [-1.591, 4.593, 1.241], [-1.591, 4.593, 3.104], [0.0, 3.674, 3.724], [0.0, 3.674, 0.621], [-1.591, 4.593, 6.207], [-1.591, 4.593, 8.07], [0.0, 3.674, 8.69], [0.0, 3.674, 5.587], [3.182, 1.837, 1.241], [3.182, 1.837, 3.104], [4.773, 0.919, 3.724], [4.773, 0.919, 0.621], [3.182, 1.837, 6.207], [3.182, 1.837, 8.07], [4.773, 0.919, 8.69], [4.773, 0.919, 5.587], [1.591, 4.593, 1.241], [1.591, 4.593, 3.104], [3.182, 3.674, 3.724], [3.182, 3.674, 0.621], [1.591, 4.593, 6.207], [1.591, 4.593, 8.07], [3.182, 3.674, 8.69], [3.182, 3.674, 5.587]]}, "structure_after_relaxing": {"cell_A": [[6.364, 0.0, 0.0], [-3.182, 5.511, 0.0], [0.0, 0.0, 9.955]], "symbols": ["Al", "N", "Al", "N", "Al", "N", "Ga", "N", "Al", "N", "Ga", "N", "Al", "N", "Al", "N", "Al", "N", "Al", "N", "Al", "N", "Ga", "N", "Al", "N", "Al", "N", "Ga", "N", "Al", "N"], "positions_A": [[0.001, 1.839, 1.231], [0.003, 1.797, 3.124], [1.591, 0.916, 3.706], [1.594, 0.921, 0.696], [0.0, 1.833, 6.184], [-0.001, 1.875, 8.082], [1.593, 0.921, 8.687], [1.591, 0.914, 5.62], [-1.593, 4.59, 1.22], [-1.627, 4.614, 3.115], [-0.002, 3.675, 3.7], [-0.003, 3.672, 0.652], [-1.596, 4.593, 6.197], [-1.594, 4.553, 8.104], [-0.006, 3.672, 8.695], [-0.035, 3.657, 5.651], [3.18, 1.842, 1.242], [3.179, 1.838, 3.145], [4.773, 0.919, 3.694], [4.77, 0.923, 0.706], [3.183, 1.839, 6.17], [3.182, 1.88, 8.071], [4.77, 0.928, 8.699], [4.774, 0.955, 5.598], [1.593, 4.588, 1.216], [1.626, 4.609, 3.118], [3.184, 3.674, 3.698], [3.185, 3.668, 0.65], [1.598, 4.593, 6.197], [1.593, 4.555, 8.16], [3.187, 3.671, 8.699], [3.219, 3.657, 5.595]]}}, "superlattice_before_relaxing": {"cell_A": [[6.364, 0.0, 0.0], [-3.182, 5.511, 0.0], [0.0, 0.0, 30.986]], "symbols": ["In", "N", "Ga", "N", "Ga", "N", "Ga", "N", "Ga", "N", "Ga", "N", "Ga", "N", "Ga", "N", "In", "N", "Ga", "N", "Ga", "N", "Ga", "N", "Ga", "N", "In", "N", "Ga", "N", "Ga", "N", "In", "N", "Ga", "N", "Ga", "N", "Ga", "N", "In", "N", "Ga", "N", "Ga", "N", "In", "N", "Al", "N", "Al", "N", "Al", "N", "Ga", "N", "Al", "N", "Ga", "N", "Al", "N", "Al", "N", "Al", "N", "Al", "N", "Al", "N", "Ga", "N", "Al", "N", "Al", "N", "Ga", "N", "Al", "N", "Al", "N", "Al", "N", "Al", "N", "Ga", "N", "Al", "N", "Al", "N", "Al", "N", "Al", "N"], "positions_A": [[0.0, 1.831, 1.398], [0.0, 1.836, 3.53], [1.601, 0.894, 4.103], [1.576, 0.82, 0.508], [0.0, 1.843, 6.684], [0.0, 1.848, 8.648], [1.583, 0.909, 9.303], [1.594, 0.901, 6.061], [-1.578, 4.608, 1.277], [-1.497, 4.659, 3.253], [-0.0, 3.713, 4.037], [0.0, 3.76, 0.583], [-1.575, 4.587, 6.746], [-1.583, 4.582, 8.679], [-0.0, 3.677, 9.344], [0.0, 3.688, 6.012], [3.182, 1.819, 1.348], [3.182, 1.734, 3.46], [4.763, 0.894, 4.103], [4.788, 0.82, 0.508], [3.182, 1.821, 6.741], [3.182, 1.839, 8.692], [4.781, 0.909, 9.303], [4.77, 0.901, 6.061], [1.578, 4.608, 1.277], [1.497, 4.659, 3.253], [3.182, 3.716, 4.077], [3.182, 3.776, 0.601], [1.575, 4.587, 6.746], [1.583, 4.582, 8.679], [3.182, 3.687, 9.339], [3.182, 3.674, 6.189], [0.0, 1.831, 12.101], [0.0, 1.836, 14.233], [1.601, 0.894, 14.806], [1.576, 0.82, 11.211], [-1.578, 4.608, 11.979], [-1.497, 4.659, 13.956], [-0.0, 3.713, 14.74], [0.0, 3.76, 11.286], [3.182, 1.819, 12.05], [3.182, 1.734, 14.162], [4.763, 0.894, 14.806], [4.788, 0.82, 11.211], [1.578, 4.608, 11.979], [1.497, 4.659, 13.956], [3.182, 3.716, 14.78], [3.182, 3.776, 11.304], [0.001, 1.839, 17.285], [0.003, 1.797, 19.178], [1.591, 0.916, 19.76], [1.594, 0.921, 16.75], [0.0, 1.833, 22.238], [-0.001, 1.875, 24.136], [1.593, 0.921, 24.741], [1.591, 0.914, 21.674], [-1.593, 4.59, 17.274], [-1.627, 4.614, 19.169], [-0.002, 3.675, 19.754], [-0.003, 3.672, 16.706], [-1.596, 4.593, 22.251], [-1.594, 4.553, 24.158], [-0.006, 3.672, 24.749], [-0.035, 3.657, 21.705], [3.18, 1.842, 17.296], [3.179, 1.838, 19.199], [4.773, 0.919, 19.748], [4.77, 0.923, 16.76], [3.183, 1.839, 22.224], [3.182, 1.88, 24.125], [4.77, 0.928, 24.753], [4.774, 0.955, 21.652], [1.593, 4.588, 17.27], [1.626, 4.609, 19.172], [3.184, 3.674, 19.752], [3.185, 3.668, 16.704], [1.598, 4.593, 22.251], [1.593, 4.555, 24.214], [3.187, 3.671, 24.753], [3.219, 3.657, 21.649], [0.001, 1.839, 27.24], [0.003, 1.797, 29.133], [1.591, 0.916, 29.715], [1.594, 0.921, 26.705], [-1.593, 4.59, 27.229], [-1.627, 4.614, 29.124], [-0.002, 3.675, 29.709], [-0.003, 3.672, 26.661], [3.18, 1.842, 27.25], [3.179, 1.838, 29.154], [4.773, 0.919, 29.703], [4.77, 0.923, 26.715], [1.593, 4.588, 27.224], [1.626, 4.609, 29.126], [3.184, 3.674, 29.707], [3.185, 3.668, 26.659]]}, "superlattice_after_relaxing": {"cell_A": [[6.364, 0.0, 0.0], [-3.182, 5.511, 0.0], [0.0, 0.0, 30.986]], "symbols": ["In", "N", "Ga", "N", "Ga", "N", "Ga", "N", "Ga", "N", "Ga", "N", "Ga", "N", "Ga", "N", "In", "N", "Ga", "N", "Ga", "N", "Ga", "N", "Ga", "N", "In", "N", "Ga", "N", "Ga", "N", "In", "N", "Ga", "N", "Ga", "N", "Ga", "N", "In", "N", "Ga", "N", "Ga", "N", "In", "N", "Al", "N", "Al", "N", "Al", "N", "Ga", "N", "Al", "N", "Ga", "N", "Al", "N", "Al", "N", "Al", "N", "Al", "N", "Al", "N", "Ga", "N", "Al", "N", "Al", "N", "Ga", "N", "Al", "N", "Al", "N", "Al", "N", "Al", "N", "Ga", "N", "Al", "N", "Al", "N", "Al", "N", "Al", "N"], "positions_A": [[-0.0, 1.823, 1.413], [-0.0, 1.836, 3.553], [1.601, 0.897, 4.114], [1.581, 0.818, 0.534], [-0.0, 1.846, 6.68], [-0.0, 1.849, 8.649], [1.582, 0.908, 9.284], [1.594, 0.903, 6.077], [-1.584, 4.615, 1.315], [-1.499, 4.662, 3.291], [-0.0, 3.713, 4.045], [0.0, 3.767, 0.663], [-1.575, 4.588, 6.74], [-1.583, 4.583, 8.678], [-0.0, 3.678, 9.324], [-0.0, 3.689, 6.025], [3.183, 1.821, 1.363], [3.182, 1.734, 3.482], [4.763, 0.898, 4.114], [4.784, 0.817, 0.532], [3.182, 1.822, 6.738], [3.182, 1.839, 8.696], [4.782, 0.908, 9.284], [4.77, 0.903, 6.077], [1.584, 4.615, 1.315], [1.499, 4.663, 3.291], [3.182, 3.714, 4.088], [3.182, 3.781, 0.632], [1.574, 4.588, 6.74], [1.582, 4.583, 8.678], [3.182, 3.689, 9.319], [3.182, 3.675, 6.205], [-0.0, 1.834, 12.069], [-0.0, 1.838, 14.209], [1.602, 0.894, 14.76], [1.574, 0.819, 11.197], [-1.577, 4.608, 11.951], [-1.493, 4.658, 13.931], [-0.0, 3.713, 14.711], [-0.0, 3.762, 11.271], [3.182, 1.821, 12.009], [3.182, 1.734, 14.128], [4.761, 0.894, 14.761], [4.79, 0.819, 11.197], [1.576, 4.608, 11.951], [1.493, 4.658, 13.932], [3.182, 3.716, 14.725], [3.182, 3.781, 11.291], [0.001, 1.831, 17.263], [0.002, 1.792, 19.157], [1.589, 0.917, 19.78], [1.596, 0.9, 16.724], [0.001, 1.831, 22.256], [0.0, 1.874, 24.133], [1.594, 0.921, 24.751], [1.588, 0.917, 21.673], [-1.583, 4.594, 17.325], [-1.616, 4.616, 19.194], [-0.003, 3.665, 19.782], [0.0, 3.687, 16.703], [-1.598, 4.592, 22.256], [-1.595, 4.555, 24.146], [-0.007, 3.673, 24.747], [-0.034, 3.651, 21.711], [3.181, 1.817, 17.316], [3.18, 1.822, 19.203], [4.775, 0.92, 19.773], [4.768, 0.9, 16.728], [3.182, 1.839, 22.234], [3.181, 1.879, 24.117], [4.769, 0.929, 24.759], [4.777, 0.958, 21.656], [1.583, 4.593, 17.329], [1.616, 4.613, 19.202], [3.185, 3.669, 19.756], [3.182, 3.672, 16.857], [1.601, 4.591, 22.261], [1.593, 4.555, 24.204], [3.188, 3.67, 24.75], [3.22, 3.654, 21.642], [-0.0, 1.848, 27.235], [0.001, 1.811, 29.112], [1.587, 0.906, 29.67], [1.595, 0.922, 26.698], [-1.594, 4.584, 27.218], [-1.627, 4.601, 29.092], [0.001, 3.688, 29.71], [-0.004, 3.674, 26.636], [3.181, 1.851, 27.252], [3.181, 1.853, 29.141], [4.777, 0.906, 29.667], [4.769, 0.925, 26.703], [1.594, 4.583, 27.21], [1.627, 4.6, 29.087], [3.182, 3.693, 29.714], [3.185, 3.669, 26.633]]}, "run_times": ["r²SCAN+rVV10 relaxation of the 32-atom cell in our DFT code (32 atoms): 26 s on 16 vCPUs (AMD EPYC).", "HSE06 levels of the 32-atom cell in our DFT code (32 atoms): 38 s on 16 vCPUs (AMD EPYC).", "r²SCAN+rVV10 relaxation of a random cell of 256 atoms in our DFT code, 6 runs (256 atoms): 182 to 248 s each on 32 vCPUs (AMD EPYC, Intel Xeon).", "HSE06 levels of a random cell of 256 atoms in our DFT code, 6 runs (256 atoms): 16 to 20 s each on one H200."]}